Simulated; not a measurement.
{"formula": "Ti3Zn4", "space_group": "P6_3/m", "property": "Bader charges", "method": {"name": "r²SCAN, with Bader's analysis of the density", "program": "our DFT code", "known_error": "In our tests on over 100 crystals, our DFT code's and VASP's mean charges of an element differed by 0.01 e in the median, and by about 0.3 e at most, in perchlorates, where our DFT code's match a calculation with all the electrons."}, "notes": ["Sites are numbered by element in the order of the structure's list, and are given only where an element's atoms differ by 0.05 e or more.", "A Bader charge is not an oxidation state: in a salt it's usually smaller, and in an alloy it also counts how the atoms share the space.", "Our own script averages the atoms' charges, and gives any maximum of the density on a bond between two like atoms of a non-metal or metalloid to those atoms.", "Electrons between the atoms, as in an electride, count as an atom's unless the density has a maximum there.", "The remaining notes are on the crystal's structure and ground state.", "r²SCAN can give a metal moments that are too large, or that the real one lacks, and can choose the wrong order."], "caution": "The crystal's structure or ground state is in some doubt; see the notes after the results.", "structure": {"cell": {"a": 7.501, "c": 4.423}, "sites": [["Ti", "6h", 0.464, 0.0947, 0.25], ["Zn", "2c", "1/3", "2/3", 0.25], ["Zn", "6h", 0.0453, 0.812, 0.25]], "relaxed_in": "r²SCAN", "starting_structure": "a calculated one from the Open Quantum Materials Database"}, "values": {"mean_charges_e": {"Ti": 0.9, "Zn": -0.67}, "charges_of_unlike_sites_e": {"Zn1": -1.04, "Zn2": -0.55}, "mean_basin_volumes_Å3": {"Ti": 12.9, "Zn": 17.3}}, "ground_state": {"method": "r²SCAN", "program": "our DFT code", "energy_above_hull_meV_per_atom": 108, "magnetic_order": "ferrimagnetic", "kind_of_order_is_decided_in_this_method": false}, "notes_on_the_results": {"notes": ["The remaining notes are on the crystal's structure and ground state.", "Another structure of this formula, one from Alexandria in space group R-3, lies 24 meV per atom below the crystal.", "The magnetic order is undecided, since the lowest states are too close to rank with confidence.", "In its magnetic order, a distortion strains the crystal by up to 0.4% and shifts atoms by up to 0.05 Å, which is averaged out in the structure that is given."]}, "run_times": {"this_property": ["Our DFT code, r²SCAN single point with Bader charges (28 atoms, 264 k-points, spin-polarised): 6.1 min on 16 vCPUs (Intel Xeon)."]}}